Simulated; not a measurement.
{"material": "perovskite BaTiO₃ with 2 Na for Ba and 2 Nb for Ti in 8 formula units, with its cations in a quasi-random order, stress-free", "wanted": "its permittivity, soft modes and gap, as a capacitor's dielectric", "series": ["perovskite ATiO₃ with 2 Na for A and 2 Nb for Ti in 8 formula units, with its cations in a quasi-random order, stress-free: A changes", "perovskite BaTiO₃ with 2 Na for Ba and 2 M for Ti in 8 formula units, with its cations in a quasi-random order, stress-free: M changes", "perovskite BaTiO₃ with 2 Na for Ba in 8 formula units, made neutral, with its cations in a quasi-random order, stress-free: what makes it neutral changes", "perovskite BaTiO₃ with 2 M for Ba and 2 Nb for Ti in 8 formula units, with its cations in a quasi-random order, stress-free: M changes", "perovskite BaTiO₃ with n times 1 Na for Ba and 1 Nb for Ti, with its cations in a quasi-random order, stress-free: the share changes"], "method": "Plane-wave PAW DFT in VASP 6.6.1 (a patched build, r10 and r13), at 0 K and without spin, in a neutral periodic cell, Ba₆Na₂Ti₆Nb₂O₂₄. It has a cutoff of 600 eV, mostly the GW potentials, a correction for Pulay stress, and 8 k-points, moved a quarter of a step off Γ. Its cations' order is the one in that cell whose pair correlations are nearest to a random alloy's. The learned potential PET-MAD searched for distortions from 34 shaken starts, and PBEsol relaxed its lowest 3 minima and went on from the lowest. As the cell repeats, its added Na and Nb atoms form endless rows of sites under 4 Å apart. Each functional relaxed the atoms and the lattice itself, and went on downhill wherever a vibration at Γ was unstable, alone or with a strain, whose stiffness was taken from the learned potential. So only distortions with this cell's period were tried. Force constants are by central differences: along all 117 directions in PBEsol, and along the soft and polar ones (21 in r²SCAN+rVV10 and 23 in the LDA) in the others, with PBEsol's between the rest. Optical permittivities and Born charges are by perturbation theory, which VASP doesn't have for meta-GGAs. So each permittivity that is labelled r²SCAN+rVV10 has that functional's structure and forces, but PBEsol's optical part and Born charges on that structure. For fields of 1 MV/cm, the atoms are relaxed at fixed strain under the field's forces on their zero-field Born charges, with the symmetry that the field leaves. Gaps are on a finer mesh through Γ. A hybrid's is for the r²SCAN+rVV10 structure, as PBEsol's gap there plus the hybrid's change from it on a coarse mesh. The dielectric-dependent hybrid is PBE0 with its share of exact exchange set to 1 over PBEsol's mean optical permittivity there. In r²SCAN+rVV10 the force on an atom of Na has a numerical ripple as it crosses the real-space grid. That was measured by sliding the whole crystal rigidly, at one k-point, and taken off the force constants, though some of it remains in the structure and in the values in a field. ", "definitions": "Permittivities are relative and at fixed strain, for one domain with classical ions at 0 K, and have no part from moving walls, hopping defects or carriers. a, b and c are the conventional axes of the ideal perovskite structure, as this cell deforms them. Where it shears them, values along a, b and c are along the three perpendicular directions that lie nearest to them. A mean is a third of the trace. A numerical range is for every force constant being 0.1 eV/Å² stiffer or softer, and a permittivity is given as over a value where a direction that carries a dipole is too flat to resolve. The permittivity between two fields is the change in electric displacement over the change in field, each applied to the relaxed cell. An axis's soft mode is the lowest transverse vibration that gives at least a tenth of the ions' permittivity along it, or else the one that gives most. Where several give about a tenth, a slight change in the forces can change which that is. A negative frequency is an imaginary one. A polar distortion is one that allows a polarisation which the ions on their ideal sites wouldn't, and may be only a dopant's off-centring. Shifts are from the nearest ideal sites, less the anions' mean shift. Their polarisation has no part from the electrons, and includes that of the atoms that move around a dopant or vacancy, which isn't ferroelectricity. Space groups hold within 0.012 Å, and coordinations are Hoppe's effective ones. A cell's framework is the bonds of the cations on Ti's sites, up to 1.3 times each one's mean length. The cell counts as its phase while it keeps most of the ideal framework's bonds, gains few others, and keeps roughly its shape, so it may be tilted, distorted, or rebuilt around a dopant.", "known_errors": ["Against measurements, where the first method is judged by marks that were set beforehand. In these checks alone, a cell with any polar distortion counts as having a 1/ε of 0, since none of the measured crystals is ferroelectric.", "1/ε of titanates and KTaO₃ at room temperature, in r²SCAN+rVV10, PBEsol and the LDA: 5 values are off by a mean 46%, 61% and 32%, or with signs −43%, −61% and −12% (mark 20%). That misses. Scored again afterwards, with each polar cell's own permittivity: 5 values are off by a mean 36%, 42% and 32%, or with signs −33%, −41% and −12%.", "1/ε of rutile, titanates and BaZrO₃ under 50 K, in r²SCAN+rVV10, PBEsol and the LDA: 6 values are off by a mean 32%, 49% and 31%, or with signs −27%, −49% and −2.7% (mark 20%). That misses.", "1/ε between undoped oxides or their axes, in r²SCAN+rVV10, PBEsol and the LDA: 20 changes are off by 23%, 24% and 26% of their mean size (mark 50%); the sign is right in 20, 20 and 20 of 20 (mark 80%). That passes. Scored again afterwards, with each polar cell's own permittivity: 20 changes are off by 24%, 26% and 26% of their mean size; the sign is right in 20, 19 and 20 of 20.", "1/ε with doping or alloying, in rutile, perovskites and MgO, where Al in rutile has only a sign, in r²SCAN+rVV10, PBEsol and the LDA: 7 changes are off by 132%, 122% and 136% of their mean size (mark 50%); the sign is right in 8, 5 and 7 of 10 (mark 80%). That misses. Scored again afterwards, with each polar cell's own permittivity: 7 changes are off by 62%, 72% and 63% of their mean size; the sign is right in 8, 6 and 7 of 10.", "Whether a crystal, alloy or strained film is ferroelectric when cold, in r²SCAN+rVV10, PBEsol and the LDA: it's right in 17, 15 and 17 of 19 (mark 80%). That passes.", "SrTiO₃'s permittivity between ±1 MV/cm at room temperature, from a fit that is probably extrapolated, and which of two directions in rutile a field lowers more, in r²SCAN+rVV10, PBEsol and the LDA: 1 value is off by 39%, 54% and 17%, or with signs 39%, 54% and 17% (mark 30%); the sign is right in 1, 1 and 1 of 1 (mark 100%). That misses.", "Undoped oxides' soft modes at room temperature, in r²SCAN+rVV10, PBEsol and the LDA: 11 values are off by a mean 17%, 27% and 15%, or with signs −14%, −27% and −9% (mark 15%). That misses.", "Undoped oxides' lattice constants at room temperature, in r²SCAN+rVV10, PBEsol and the LDA: 12 values are off by a mean 0.2%, 0.3% and 1.2%, or with signs −0.2%, −0.3% and −1.2% (mark 0.5%). That passes.", "Undoped oxides' optical permittivity, which for the first method is PBEsol's on its structure, in r²SCAN+rVV10, PBEsol and the LDA: 7 values are off by a mean 15%, 16% and 15%, or with signs 15%, 16% and 15% (mark 10%). That misses.", "Undoped oxides' gaps, mostly optical ones, in HSE06, the dielectric-dependent hybrid, r²SCAN+rVV10, PBEsol and the LDA: 18 values are off by a mean 8%, 6%, 29%, 42% and 40%, or with signs −2.6%, 3.0%, −29%, −42% and −40% (mark 10%); 11 changes are off by 38%, 20%, 38%, 48% and 43% of their mean size (mark 50%); the sign is right in 10, 11, 10, 9 and 10 of 11 (mark 80%). That passes.", "A ferroelectric cell's permittivity is that of one frozen domain. So a dopant or strain that makes it more polar can lower it here, and yet raise it at room temperature, by bringing the Curie point nearer. No such permittivity has a check against measurements.", "A finer k-mesh moved a soft mode's force constant by up to 0.1 eV/Å² in rutile, anatase and SrTiO₃, which is about 3% of a permittivity of 100, and 30% of one of 1,000. Equivalent axes can differ by as much. Four cases were repeated whole on finer meshes, which moved their gaps by under 1%.", "In the first 63 repeats in Quantum ESPRESSO, with other potentials, PBEsol's 1/ε differed by a median 3%. Soft crystals differed more: KTaO₃'s permittivity was about 330 here and 2,500 there, and BaO's 109 and 75.", "A doped cell is one arrangement, and not an average over them. So the arrangement, and the cell's shape, can decide the sign of a change, and of a trend with the share.", "The learned potential slightly favours polar forms. Of the first 135 cells that were searched again from another seed, two ended lower, by 1 and 4 meV per formula unit. "], "doubts": ["Some of these results are doubtful; see the notes after them."], "static_permittivity_along_a_b_c": {"r²SCAN+rVV10": [34.7, 130, 130], "PBEsol": [39.9, 132, 132], "LDA": [46.1, 146, 146]}, "mean_static_permittivity": {"r²SCAN+rVV10": 98.1, "PBEsol": 101, "LDA": 112}, "principal_static_permittivities": {"r²SCAN+rVV10": [34.7, 102, 158], "PBEsol": [39.8, 103, 160], "LDA": [45.7, 105, 186]}, "optical_permittivity_along_a_b_c": {"PBEsol on the r²SCAN+rVV10 structure": [5.52, 5.98, 5.98], "PBEsol": [5.58, 6.01, 6.01], "LDA": [5.78, 6.17, 6.17]}, "along c (the most polarisable axis in PBEsol)": {"static_permittivity's_numerical_range": {"r²SCAN+rVV10": [121, 140], "PBEsol": [123, 142], "LDA": [135, 160]}, "permittivity_between_fields_of_±1_MV_per_cm": {"r²SCAN+rVV10": 217, "PBEsol": 219, "LDA": 198}, "polarisation_gained_in_each_field_uC_per_cm2": {"PBEsol": [29.61, 8.94], "LDA": [25.52, 9.29]}, "energy_stored_in_each_field_J_per_cm3": {"r²SCAN+rVV10": [4.2, 3.85], "PBEsol": [5.04, 4.01], "LDA": [3.83, 4.22]}}, "soft_mode_along_a_b_c_per_cm": {"r²SCAN+rVV10": [92, 90, 90], "PBEsol": [89, 87, 87], "LDA": [87, 79, 79]}, "its_share_of_the_ions'_permittivity": {"r²SCAN+rVV10": [0.12, 0.25, 0.25], "PBEsol": [0.15, 0.21, 0.21], "LDA": [0.18, 0.26, 0.26]}, "the_cell's_lowest_and_highest_optical_vibration_per_cm": {"PBEsol": [87, 838]}, "gap_eV": {"r²SCAN+rVV10": 2.45, "PBEsol": 2.05, "LDA": 1.93, "HSE06": 3.52, "dielectric-dependent hybrid": 3.58}, "dielectric-dependent_hybrid's_share_of_exact_exchange": 0.172, "space_group": {"r²SCAN+rVV10": "Cm, with a polar distortion", "PBEsol": "Cm, with a polar distortion", "LDA": "Cm, with a polar distortion"}, "a_b_c_A": {"r²SCAN+rVV10": [4.041, 3.972, 3.972], "PBEsol": [4.027, 3.964, 3.964], "LDA": [3.979, 3.93, 3.93]}, "angles_deg": {"r²SCAN+rVV10": [89.8, 90.0, 90.0], "PBEsol": [89.8, 89.9, 90.1], "LDA": [89.8, 90.0, 90.0]}, "volume_per_formula_unit_A3": {"r²SCAN+rVV10": 63.76, "PBEsol": 63.27, "LDA": 61.46}, "mean_polar_shift_of_Ti_along_a_b_c_A": {"r²SCAN+rVV10": [-0.165, 0.067, -0.067], "PBEsol": [-0.159, 0.067, -0.067], "LDA": [-0.14, 0.05, -0.05]}, "polarisation_of_the_ions'_shifts_by_formal_charges_uC_per_cm2": {"r²SCAN+rVV10": 22.1, "PBEsol": 21.3, "LDA": 18.5}, "mean_angle_at_the_anions_that_join_octahedra_deg": {"r²SCAN+rVV10": 172.7, "PBEsol": 172.9, "LDA": 173.8}, "what_explains_them_in_r²SCAN+rVV10": {"by_element": {"Na": {"mean_bond_A": 2.746, "shortest_bond_A": 2.574, "coordination": 10.2, "largest_shift_A": 0.32, "mean_PBEsol_born_charge_along_a_b_c_e": [1.18, 1.19, 1.19]}, "Ba": {"mean_bond_A": 2.822, "shortest_bond_A": 2.731, "coordination": 11.8, "largest_shift_A": 0.13, "mean_PBEsol_born_charge_along_a_b_c_e": [2.84, 2.72, 2.72]}, "Ti": {"mean_bond_A": 1.94, "shortest_bond_A": 1.81, "coordination": 5.0, "largest_shift_A": 0.24, "mean_PBEsol_born_charge_along_a_b_c_e": [5.61, 6.64, 6.64]}, "Nb": {"mean_bond_A": 1.981, "shortest_bond_A": 1.928, "coordination": 5.8, "largest_shift_A": 0.13, "mean_PBEsol_born_charge_along_a_b_c_e": [7.63, 8.12, 8.12]}, "O": {"largest_shift_A": 0.05, "mean_PBEsol_born_charge_along_a_b_c_e": [-2.84, -3.12, -3.12]}}, "framework's_bonds": {"ideal": 48, "lost": 0, "new": 0}, "valence_edge": {"over_the_mean_potential_at_the_oxygen_cores_eV": 122.23, "elements'_shares": {"O": 0.99}}, "conduction_edge": {"over_the_mean_potential_at_the_oxygen_cores_eV": 124.69, "elements'_shares": {"Ti": 0.73, "Nb": 0.2, "O": 0.06}}}, "changes": {"from": "perovskite BaTiO₃, stress-free", "1000 over the mean static permittivity": {"r²SCAN+rVV10": -10.3, "PBEsol": -8.0, "LDA": -2.3, "methods_agree_on_the_sign": "yes"}, "the permittivity between fields of ±1 MV/cm along the most polarisable axis": {"r²SCAN+rVV10": 163.6, "PBEsol": 152.6, "LDA": -61.0, "methods_agree_on_the_sign": "no"}, "the gap, in eV": {"r²SCAN+rVV10": -0.3, "PBEsol": -0.27, "LDA": -0.2, "HSE06": -0.35, "dielectric-dependent hybrid": -0.3, "methods_agree_on_the_sign": "yes"}}, "r²SCAN+rVV10_structure": {"cell_A": [[8.083, -0.003, 0.003], [-0.003, 7.944, 0.015], [0.003, 0.016, 7.944]], "fractional_positions": {"Na": "0.9687 0.9912 0.0088; 0.4687 0.9912 0.0088", "Ba": "0.9969 0.9952 0.4926; 0.9969 0.5074 0.0048; 0.9965 0.5069 0.4931; 0.4969 0.9952 0.4926; 0.4969 0.5074 0.0048; 0.4965 0.5069 0.4931", "Ti": "0.2357 0.2527 0.2472; 0.2390 0.7661 0.2339; 0.2357 0.7528 0.7473; 0.7357 0.2527 0.2472; 0.7390 0.7661 0.2339; 0.7357 0.7528 0.7473", "Nb": "0.2436 0.2431 0.7569; 0.7436 0.2431 0.7569", "O": "0.2582 0.2487 0.0001; 0.0118 0.2472 0.2492; 0.2569 0.9986 0.2508; 0.2549 0.2474 0.5021; 0.0052 0.2487 0.7513; 0.2582 0.9999 0.7513; 0.2569 0.7492 0.0014; 0.0099 0.7522 0.2478; 0.2541 0.4934 0.2493; 0.2541 0.7507 0.5066; 0.0118 0.7508 0.7528; 0.2549 0.4979 0.7526; 0.7582 0.2487 0.0001; 0.5118 0.2472 0.2492; 0.7569 0.9986 0.2508; 0.7549 0.2474 0.5021; 0.5052 0.2487 0.7513; 0.7582 0.9999 0.7513; 0.7569 0.7492 0.0014; 0.5099 0.7522 0.2478; 0.7541 0.4934 0.2493; 0.7541 0.7507 0.5066; 0.5118 0.7508 0.7528; 0.7549 0.4979 0.7526"}}, "notes_on_the_results": {"doubts": ["In r²SCAN+rVV10, PBEsol and the LDA a field of 1 MV/cm seems to switch the cell to another polarisation or form, which may even lie slightly lower, so the permittivity between the fields includes that jump, and may not be reversible.", "In r²SCAN+rVV10, PBEsol and the LDA the cell is polar, so its permittivity may be a frozen ferroelectric's, and far from that at room temperature."]}, "run_times": ["a search with the learned potential PET-MAD, 3 runs (20 to 40 atoms): 81 to 188 s each on 16 vCPUs (AMD EPYC, Intel Xeon).", "PBEsol relaxation in VASP, 4 runs (40 atoms): 416 to 730 s each on 32 vCPUs (AMD EPYC).", "PBEsol forces on displaced atoms in VASP, 4 runs (40 atoms): 1,789 to 2,115 s each on 32 vCPUs (AMD EPYC).", "r²SCAN+rVV10 relaxation in VASP (40 atoms): 1,490 s on 32 vCPUs (AMD EPYC).", "PBEsol permittivity and Born charges by perturbation theory in VASP, 2 runs (40 atoms): 2,031 to 4,689 s each on 32 vCPUs (AMD EPYC).", "r²SCAN+rVV10 forces on displaced atoms in VASP, 5 runs (40 atoms): 849 to 1,829 s each on 32 vCPUs (AMD EPYC, Intel Xeon).", "r²SCAN+rVV10 forces on a crystal that slides across the grid in VASP, 4 runs (20 to 40 atoms): 368 to 1,704 s each on 16 vCPUs (AMD EPYC, Intel Xeon).", "r²SCAN+rVV10 relaxation under constant forces in VASP, 9 runs (40 atoms): 1,049 to 3,471 s each on 32 vCPUs (AMD EPYC, Intel Xeon).", "r²SCAN+rVV10 levels on a fine mesh in VASP (40 atoms): 1,183 s on 32 vCPUs (Intel Xeon).", "PBEsol relaxation under constant forces in VASP, 3 runs (40 atoms): 217 to 1,264 s each on 32 vCPUs (AMD EPYC).", "PBEsol levels on a fine mesh in VASP, 2 runs (40 atoms): 626 to 1,054 s each on 32 vCPUs (AMD EPYC).", "LDA relaxation in VASP (40 atoms): 542 s on 32 vCPUs (AMD EPYC).", "LDA forces on displaced atoms in VASP, 3 runs (40 atoms): 382 to 1,270 s each on 32 vCPUs (AMD EPYC).", "LDA permittivity and Born charges by perturbation theory in VASP (40 atoms): 2,392 s on 32 vCPUs (AMD EPYC).", "LDA relaxation under constant forces in VASP, 3 runs (40 atoms): 582 to 1,230 s each on 32 vCPUs (AMD EPYC).", "LDA levels on a fine mesh in VASP (40 atoms): 698 s on 32 vCPUs (AMD EPYC).", "HSE06 single point in VASP, 3 runs (20 to 40 atoms): 344 to 838 s each on 32 vCPUs (AMD EPYC, Intel Xeon).", "dielectric-dependent hybrid single point in VASP (40 atoms): 1,038 s on 32 vCPUs (AMD EPYC).", "PBEsol relaxation in VASP, 8 runs (20 atoms): 161 to 265 s each on 16 vCPUs (AMD EPYC, Intel Xeon).", "PBEsol forces on displaced atoms in VASP, 4 runs (20 atoms): 767 to 845 s each on 16 vCPUs (AMD EPYC).", "r²SCAN+rVV10 relaxation in VASP, 3 runs (20 atoms): 574 to 1,272 s each on 16 vCPUs (AMD EPYC).", "PBEsol permittivity and Born charges by perturbation theory in VASP, 2 runs (20 atoms): 672 to 1,120 s each on 16 vCPUs (AMD EPYC, Intel Xeon).", "r²SCAN+rVV10 forces on displaced atoms in VASP, 6 runs (20 atoms): 474 to 859 s each on 16 vCPUs (AMD EPYC).", "LDA relaxation in VASP, 2 runs (20 atoms): 174 to 279 s each on 16 vCPUs (AMD EPYC, Intel Xeon).", "LDA forces on displaced atoms in VASP, 2 runs (20 atoms): 485 to 547 s each on 16 vCPUs (AMD EPYC).", "PBEsol levels on a fine mesh in VASP, 2 runs (20 atoms): 190 to 291 s each on 16 vCPUs (AMD EPYC)."]}